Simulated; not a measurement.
{"formula": "BiBSe3O9", "space_group": "P2_1/c", "property": "spin–orbit splittings at the band edges", "method": {"name": "r²SCAN with spin–orbit coupling", "program": "dft", "known_error": "In our tests on 11 semiconductors with no atom heavier than tellurium, r²SCAN's split-off energies were typically 5% under the measured ones (in Carrier and Wei, arXiv:cond-mat/0403409), while its gaps are usually too narrow, and its spin splittings have had only one test against measurement (Sakano et al., arXiv:1205.3005)."}, "notes": ["The bands, and so the gap, were made self-consistent with spin–orbit coupling, with no atom moved.", "The crystal has an inversion, which with time reversal keeps every level twofold, so no band's spins are split.", "Coordinates of k are in the reciprocal axes of the conventional cell.", "The remaining notes are on the crystal's structure and ground state.", "With spin–orbit coupling a gap in r²SCAN is usually too narrow, so it needn't be nearer the real one than the gap without."], "caution": "The crystal's structure or ground state is in some doubt; see the notes after the results.", "structure": {"cell": {"a": 7.53, "b": 7.54, "c": 15.366, "beta": 119.55}, "sites": [["Bi", "4e", 0.071, 0.0498, 0.268], ["B", "4e", 0.3526, 0.0322, 0.5608], ["Se", "4e", 0.0539, 0.2034, 0.9617], ["Se", "4e", 0.3639, 0.724, 0.4481], ["Se", "4e", 0.4068, 0.1339, 0.7502], ["O", "4e", 0.0466, 0.6806, 0.6665], ["O", "4e", 0.1135, 0.7479, 0.362], ["O", "4e", 0.2147, 0.0384, 0.0112], ["O", "4e", 0.2229, 0.1194, 0.465], ["O", "4e", 0.2656, 0.0461, 0.6265], ["O", "4e", 0.2759, 0.0308, 0.7981], ["O", "4e", 0.3096, 0.1593, 0.2285], ["O", "4e", 0.3753, 0.6612, 0.0475], ["O", "4e", 0.4372, 0.6108, 0.89]], "relaxed_in": "r²SCAN", "starting_structure": "a calculated one from the Open Quantum Materials Database"}, "values": {"r²SCAN_gap_without_the_coupling_eV": 3.86, "r²SCAN_gap_with_the_coupling_eV": 3.32, "valence_top_at": "Γ", "conduction_bottom_at": "zone-boundary point k = (0.5, 0, −1)", "valence_spin_splitting_meV": 0, "valence_spin_splitting_coefficient_α_eV_Å": 0, "conduction_spin_splitting_meV": 0, "conduction_spin_splitting_coefficient_α_eV_Å": 0}, "ground_state": {"method": "r²SCAN", "program": "dft", "energy_above_hull_meV_per_atom": 0, "magnetic_order": "none"}, "notes_on_the_results": {"notes": ["Without the coupling, neither edge is a threefold level that lies clear of the other bands, so no split-off energy is given.", "The remaining notes are on the crystal's structure and ground state.", "The ground state's band edges weren't searched for again with spin–orbit coupling, so its gap with that may be too wide.", "Without spin–orbit coupling, a wide gap in r²SCAN of an oxide of Bi is typically within about 10% of the measured edge of absorption."]}, "run_times": {"this_property": ["r²SCAN+SOC single point with band energies (56 atoms, 18 k-points, with a search for the band edges over many further k-points): 49 s on 16 vCPUs (AMD EPYC)."]}}